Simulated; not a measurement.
{"formula": "Ag5PTe6", "space_group": "C2/m", "property": "electric field gradients and quadrupole couplings", "method": {"name": "r²SCAN+rVV10", "program": "dft", "known_error": "In our tests on 74 crystals, 83 quadrupole couplings of various elements lay typically 10% from the measured ones, and within 25% four times in five, though small ones can be far off."}, "notes": ["The gradients are for atoms at rest. Vzz is the tensor's principal value of largest size. A site's number counts its element's sites in the structure's order.", "Spin–orbit coupling is left out, which can move the gradients at and beside Te. In our tests it moved some heavy elements' by next to nothing, and Bi's in Bi₂Se₃ by over half."], "caution": "Some of these results are doubtful; see the notes after them.", "values": {"sites": {"Ag1": {"Vzz_1e21_V_per_m2": 2.89, "asymmetry": 0.11, "Vzz_axis": "towards a neighbouring Te"}, "Ag2": {"Vzz_1e21_V_per_m2": -4.16, "asymmetry": 0.09, "Vzz_axis": "towards a neighbouring Te"}, "Ag3": {"Vzz_1e21_V_per_m2": 2.69, "asymmetry": 0.38, "Vzz_axis": "towards a neighbouring Te"}, "P": {"Vzz_1e21_V_per_m2": 0.33, "asymmetry": 0.27}, "Te1": {"Vzz_1e21_V_per_m2": 9.5, "asymmetry": 0.71}, "Te2": {"Vzz_1e21_V_per_m2": 14.4, "asymmetry": 0.19}}}, "structure": {"cell": {"a": 7.126, "b": 12.232, "c": 7.085, "beta": 110.23}, "sites": [["Ag", "2a", 0, 0, 0], ["Ag", "4g", 0, 0.3392, 0], ["Ag", "4h", 0, 0.1707, 0.5], ["P", "2d", 0, 0.5, 0.5], ["Te", "4i", 0.2457, 0, 0.725], ["Te", "8j", 0.2331, 0.3384, 0.7546]], "relaxed_in": "r²SCAN+rVV10", "starting_structure": "a calculated one from the Alexandria database"}, "ground_state": {"method": "r²SCAN+rVV10", "program": "dft", "energy_above_hull_meV_per_atom": 61, "magnetic_order": "none"}, "notes_on_the_results": {"notes": ["At Ag1, a coarser mesh of k-points changes the gradient by 6%.", "By Löwdin's projections, Ag1's d orbitals hold 9.82 electrons, and dxy + dx²−y² − (dxz + dyz)/2 − dz² is −0.04, with z along the axis of Vzz; Ag2's d orbitals hold 9.80 electrons, and dxy + dx²−y² − (dxz + dyz)/2 − dz² is +0.05, with z along the axis of Vzz; Ag3's d orbitals hold 9.80 electrons, and dxy + dx²−y² − (dxz + dyz)/2 − dz² is −0.05, with z along the axis of Vzz. These counts move charge from anions to cations, so they compare only between sites with like neighbours, and to about 0.03 electron. A positive imbalance makes Vzz more positive, but uneven p orbitals, which aren't counted, often outweigh it.", "At P, Te1 and Te2, a coarser mesh of k-points may change the gradient by up to a quarter, or by 0.04 × 10²¹ V/m² where it is small."]}, "run_times": {"this_property": ["r²SCAN+rVV10 single point with electric field gradients, 2 runs (12 atoms): 29 s (288 k-points) and 32 s (9×9×9 k-mesh) on 16 vCPUs (Intel Xeon).", "r²SCAN+rVV10 single point (12 atoms, 288 k-points): 44 s on 16 vCPUs (Intel Xeon).", "Together these used 28 vCPU-minutes."]}}